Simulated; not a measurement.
{"formula": "Cu2ZnGeS4", "space_group": "I-42m", "property": "vacancy", "of": {"defect": "Cu vacancy", "charge": 0}, "method": {"name": "r²SCAN supercell, relaxed in a fixed cell", "program": "dft", "known_error": "In 25 pure metals the vacancy's energy was 0.3 eV from the measured one on average and up to 1.1 eV off, and five vacancies other than O's in compounds with a gap were 0.2 to 1.1 eV too low; no alloy or metallic compound was checked, and of magnetic compounds only two oxides, whose O vacancies were 0.3 and 0.9 eV too high."}, "notes": ["It is in a supercell of 64 atoms that repeats every 10.6 Å.", "In the compound the chemical potential of Cu is at most its element's, and wherever it is lower, the vacancy costs less by as much.", "This functional tends to spread holes that may really be localised, with a distortion and a deep level, and no starting structure was made to localise a single one.", "Only the neutral defect was calculated, though in a crystal with a gap a charged one may cost less.", "The remaining notes are on the crystal's structure and ground state.", "r²SCAN puts Cu's and Ag's filled d levels too high, so such a compound's gap is typically 0.6 to 1.1 eV too narrow, and can close."], "caution": "Some of these results are doubtful; see the notes after them.", "values": {"formation_energy_with_its_atom_put_in_its_element_eV": 0.54, "the_same_with_no_atom_moved_eV": 0.74, "element_as": "fcc Cu (space group Fm-3m)", "change_of_net_moment_muB": null}, "structure": {"cell": {"a": 5.28, "c": 10.627}, "sites": [["Cu", "4d", 0, 0.5, 0.25], ["Zn", "2a", 0, 0, 0], ["Ge", "2b", 0, 0, 0.5], ["S", "8i", 0.2422, 0.2422, 0.3731]], "relaxed_in": "r²SCAN", "starting_structure": "a calculated one from the Materials Project"}, "ground_state": {"method": "r²SCAN", "program": "dft", "energy_above_hull_meV_per_atom": 0, "magnetic_order": "none"}, "notes_on_the_results": {"notes": ["Relaxing moves the nearest atoms: 4 S by 0.08 Å inwards.", "It has no moment in this cell, where both spins share an odd number of electrons equally, though a lone vacancy would have at least one unpaired. The crystal's gap in r²SCAN is 0.78 eV, and the vacancy leaves 1.0 holes in the valence band or near it. Electrons or holes crowd the band of so small a cell, and an estimate of that, 0.14 eV, has been taken off the energy. Even so, the vacancy's energy can lie 0.5 eV from a lone one's.", "A learned potential (PET-OMat) gave DFT its first guess, and found no other low minimum by pushing the atoms around this vacancy. Two further starting structures for DFT had a new bond between two of the vacancy's anions. Those gave no clearly lower form."]}, "run_times": {"this_property": ["The learned potential PET-OMat, relaxations of a supercell with a vacancy (63 atoms, 1 defect position): 28 s on 16 vCPUs (AMD EPYC).", "r²SCAN relaxation in a fixed cell, 4 runs (16 k-points): from 38 s (64 atoms, 4 steps) to 1.8 min (63 atoms, 8 steps) on 16 vCPUs (AMD EPYC), summing to 4.9 min.", "r²SCAN single point, 8 runs (63 atoms): from 25 s (16 k-points) to 2.2 min (16 k-points, spin-polarised) on 16 vCPUs (AMD EPYC), summing to 9.5 min.", "r²SCAN single point (8 atoms, 128 k-points): 10 s on 4 vCPUs (AMD EPYC).", "Together these used 4.0 vCPU-hours.", "Its runs, timed or not, include those on the perfect crystal, but not any shared ones behind its element's energy."]}}